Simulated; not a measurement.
{"formula": "PbErCuSe3", "space_group": "Pnma", "property": "band gap", "method": {"name": "HSE06, without phonons or spin–orbit coupling, but for the values that name the coupling", "program": "Our DFT code (and our DFT code for the ground state's spin–orbit coupling)", "known_error": "In our tests on 56 compounds of Tl, Pb or Bi, HSE06 without spin–orbit coupling missed the measured gap by 0.5 eV on average, and was usually too wide."}, "notes": ["HSE06's band edges were sought on its k-mesh, at points where the ground state's bands lie at or near their edges, and where its own levels pointed to a narrower gap. So a place that symmetry doesn't fix is usually taken from those bands, and is only rough.", "Real 4f levels can lie within the gap, and absorb light below it.", "In our tests on 16 gaps under 4 eV, HSE06 with the coupling was 0.2 eV narrower than measured on average, and it can be 1 eV narrower in an ionic crystal.", "Coordinates of k are in the reciprocal axes of the conventional cell.", "The remaining notes are on the crystal's structure and ground state.", "Er is calculated as trivalent, with its 4f electrons held in the core, so their moment and levels are left out. Its PAW file is pslibrary's, regenerated with an added f projector that was set by agreement with VASP."], "structure": {"cell": {"a": 10.526, "b": 4.032, "c": 13.541}, "sites": [["Pb", "4c", 0.2242, 0.25, 0.0042], ["Er", "4c", 0.4803, 0.25, 0.2436], ["Cu", "4c", 0.2633, 0.25, 0.721], ["Se", "4c", 0.0854, 0.25, 0.6078], ["Se", "4c", 0.2338, 0.25, 0.3288], ["Se", "4c", 0.4537, 0.25, 0.6159]], "relaxed_in": "r²SCAN", "starting_structure": "a calculated one from the Materials Project"}, "values": {"band_gap_eV": 2.0, "gap_type": "indirect", "valence_top_at": "Γ", "conduction_bottom_at": "near k = (0, 0.36, 0)", "least_direct_gap_eV": 2.15, "least_direct_gap_at": "Γ", "band_gap_with_spin_orbit_eV": 1.6, "least_direct_gap_with_spin_orbit_eV": 1.86}, "ground_state": {"method": "r²SCAN", "program": "Our DFT code, and our DFT code for spin–orbit coupling", "energy_above_hull_meV_per_atom": 0, "band_gap_eV": 1.45, "band_gap_with_spin_orbit_eV": 1.05, "magnetic_order_without_4f_moments": "none"}, "notes_on_the_results": {"notes": ["The gap with spin–orbit coupling is HSE06's, less the 0.40 eV that the coupling takes from the gap in r²SCAN on this structure. That is only an estimate. The least direct gap with it is estimated in the same way. HSE06 itself wasn't run with the coupling, which the build that ran it can't add with 4f electrons in the core.", "The remaining notes are on the crystal's structure and ground state.", "The earlier builds can't add it with PAW files that hold 4f electrons in the core. The two runs' gaps are 1.04 eV with the coupling and 1.43 eV without it, and the gap that is given adds that change to the ground state's own."]}, "run_times": {"this_property": ["Our DFT code, HSE06 single point with band energies (24 atoms, 32 k-points, bands at 1 k-point): 6.7 min on 32 vCPUs (AMD EPYC)."]}}